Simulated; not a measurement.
{"formula": "MgCr3O(PO4)3", "space_group": "P2_1/m", "property": "Bader charges", "method": {"name": "r²SCAN+U (U = 1 eV on Cr), with Bader's analysis of the density", "program": "our DFT code", "known_error": "In our tests on over 100 crystals, our DFT code's and VASP's mean charges of an element differed by 0.01 e in the median, and by about 0.3 e at most, in perchlorates, where our DFT code's match a calculation with all the electrons."}, "notes": ["Sites are numbered by element in the order of the structure's list, and are given only where an element's atoms differ by 0.05 e or more.", "A Bader charge is not an oxidation state: in a salt it's usually smaller, and in an alloy it also counts how the atoms share the space.", "Our own script averages the atoms' charges, and gives any maximum of the density on a bond between two like atoms of a non-metal or metalloid to those atoms.", "The remaining notes are on the crystal's structure and ground state.", "In our tests on oxides, the gap in r²SCAN with a U missed measured ones by 0.5 eV on average, and was about as often too wide as too narrow.", "r²SCAN+U can choose the wrong magnetic order, or give one to a crystal that really has none."], "caution": "The crystal's structure or ground state is in some doubt; see the notes after the results.", "structure": {"cell": {"a": 7.313, "b": 6.228, "c": 10.206, "beta": 100.24}, "sites": [["Mg", "2e", 0.3683, 0.25, 0.8378], ["Cr", "2a", 0, 0, 0], ["Cr", "2e", 0.3622, 0.25, 0.2016], ["Cr", "2e", 0.7677, 0.25, 0.4417], ["P", "2e", 0.2132, 0.25, 0.4871], ["P", "2e", 0.6885, 0.25, 0.1167], ["P", "2e", 0.7284, 0.25, 0.767], ["O", "2e", 0.0135, 0.25, 0.4088], ["O", "2e", 0.1206, 0.25, 0.0981], ["O", "2e", 0.3464, 0.25, 0.3869], ["O", "2e", 0.4911, 0.25, 0.0328], ["O", "2e", 0.6428, 0.25, 0.2577], ["O", "2e", 0.7892, 0.25, 0.6345], ["O", "2e", 0.9062, 0.25, 0.8785], ["O", "4f", 0.2111, 0.5377, 0.901], ["O", "4f", 0.2552, 0.0578, 0.582], ["O", "4f", 0.3965, 0.5627, 0.2056]], "relaxed_in": "r²SCAN+U (U = 1 eV on Cr)", "starting_structure": "a guess, made by putting other elements into a known structure and scaling its cell"}, "values": {"mean_charges_e": {"Mg": 1.81, "Cr": 1.96, "P": 3.89, "O": -1.49}, "charges_of_unlike_sites_e": {"Cr1": 1.94, "Cr2": 1.95, "Cr3": 1.99, "O1": -1.45, "O2": -1.21, "O3": -1.49, "O4": -1.55, "O5": -1.47, "O6": -1.52, "O7": -1.48, "O8": -1.54, "O9": -1.5, "O10": -1.54}, "mean_basin_volumes_Å3": {"Mg": 5.9, "Cr": 8.1, "P": 2.8, "O": 14.6}}, "ground_state": {"method": "r²SCAN+U", "program": "our DFT code", "energy_above_hull_meV_per_atom": 66, "magnetic_order": "ferrimagnetic", "kind_of_order_is_decided_in_this_method": false}, "notes_on_the_results": {"notes": ["The remaining notes are on the crystal's structure and ground state.", "The magnetic order is undecided, since the lowest states are too close to rank with confidence.", "The gap depends on the order: in r²SCAN+U and on the same k-points, another state, with opposed spins and no net moment, has a gap that is 0.42 eV wider."]}, "run_times": {"this_property": ["Our DFT code, r²SCAN+U single point with Bader charges (40 atoms, 80 k-points, spin-polarised): 77 s on 16 vCPUs (AMD EPYC)."]}}